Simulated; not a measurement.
{"formula": "Cs2SO4", "space_group": "Pnma", "property": "relaxed structure and ground state", "method": {"name": "vdW-DF-cx", "program": "VASP 6.6.1", "in_general": "The crystal is relaxed with density functional theory in VASP, a plane-wave PAW code, using vdW-DF-cx, a nonlocal van der Waals functional, with spin. DFT starts from a learned potential's guess (PET-MAD or PET-OMat) where that lies near the starting structure, and from the starting structure too where the guess goes far. A few collinear magnetic orders are tried wherever a moment survives, and the relaxation keeps the starting symmetry unless such an order lowers it. All this is at 0 K, for perfectly ordered crystals, without zero-point energy, spin–orbit coupling or a Hubbard U. VASP gives the energies, forces and stresses, and our own optimiser moves the atoms and the cell, with the stress corrected for the finite cutoff."}, "values": {"volume_Å3_per_atom": 19.93, "density_g_per_cm3": 4.31, "formation_energy_eV_per_atom": -1.986, "band_gap_eV": 5.49, "least_direct_gap_eV": 5.5, "magnetic_order": "none"}, "structure": {"cell": {"a": 8.258, "b": 6.21, "c": 10.885}, "sites": [["Cs", "4c", 0.014, 0.25, 0.196], ["Cs", "4c", 0.3289, 0.25, 0.908], ["S", "4c", 0.2579, 0.25, 0.5831], ["O", "4c", 0.2035, 0.25, 0.4514], ["O", "4c", 0.4386, 0.25, 0.5906], ["O", "8d", 0.1922, 0.0529, 0.6453]], "relaxed_in": "vdW-DF-cx", "starting_structure": "a measured one from the Crystallography Open Database", "before_relaxation": {"space_group": "Pnma", "cell": {"a": 8.239, "b": 6.256, "c": 10.937}, "sites": [["Cs", "4c", 0.0112, 0.25, 0.2015], ["Cs", "4c", 0.323, 0.25, 0.9094], ["S", "4c", 0.2594, 0.25, 0.5827], ["O", "4c", 0.2023, 0.25, 0.4546], ["O", "4c", 0.4374, 0.25, 0.5867], ["O", "8d", 0.1961, 0.0576, 0.6446]]}}, "measured": ["Measured at an unlisted temperature: a = 8.239 Å, b = 6.256 Å and c = 10.937 Å (Weber et al., Journal of Physics: Condensed Matter 1, 8543, 1989; COD 1530987). The relaxed volume is 1.0% smaller. In the measured cell, the relaxed fractional coordinates put every atom within 0.07 Å of its measured place."], "notes_on_the_results": {"notes": ["Relaxed Cs₂SO₄: space group Pnma, 28 atoms in the primitive cell, 19.93 Å³ per atom, 4.31 g/cm³", "Neighbours: Cs1 has 9 O at 3.02 to 3.33 Å. Cs2 has 11 O at 3.15 to 3.57 Å. S has 4 O (1 at 1.49 and 3 at 1.50 Å). O1 has 1 S at 1.50 Å and 5 Cs at 3.02 to 3.45 Å. O2 has 1 S at 1.49 Å and 5 Cs at 3.18 to 3.57 Å. O3 has 1 S at 1.50 Å and 5 Cs at 3.07 to 3.31 Å. The shortest Cs–S distance is 3.54 Å.", "Formation energy: −1.986 eV per atom, from bcc Cs (space group Im-3m), orthorhombic S₈ (space group Fddd) and O₂ molecules.", "Magnetism: no moments survive from a start with parallel spins.", "Band gap (vdW-DF-cx): 5.49 eV, indirect, from a point near k = (0, 0.26, 0) to Γ. At their nearest, the two edges' k-points lie 0.26 Å⁻¹ apart. The least direct gap is 5.50 eV, at Γ. Here k is in the reciprocal axes of the conventional cell."]}, "run_times": {"this_calculation": ["VASP, vdW-DF-cx single point, 2 runs (28 atoms): 76 s (12 k-points, spin-polarised, light settings) and 89 s (54 k-points) on 32 vCPUs (AMD EPYC).", "The learned potential PET-OMat, finite-difference Hessian to precondition DFT's relaxation (28 atoms): 7 s on 4 vCPUs (AMD EPYC).", "VASP, vdW-DF-cx relaxation (28 atoms, 12 k-points, 4 steps): 5.1 min on 32 vCPUs (AMD EPYC).", "VASP, vdW-DF-cx single point with band energies (28 atoms, 24 k-points, bands at 54 k-points): 6.9 min on 32 vCPUs (Intel Xeon).", "Together these used 7.9 vCPU-hours."]}}